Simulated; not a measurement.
{"formula": "Zr5Al3S", "space_group": "P6_3/mcm", "property": "relaxed structure and formation energy", "method": {"name": "r²SCAN", "program": "dft", "known_error": "On alloys and other crystals with few anions or none in our tests, it missed measured formation enthalpies by 0.05 eV per atom and volumes by 1.5% on average. Its competing phases and elements may have used any of our builds. Put on one zero, their energies agreed within 0.13 meV per atom in nine of ten, but about one magnetic run in fifty ended in another state."}, "notes": ["A learned potential took the relaxation's first steps, and DFT finished it. No distortion of lower symmetry was looked for, except any that an order of spins or orbitals brings, so the crystal may be unstable against one.", "The hull is built from a list of measured and predicted phases of these elements, in the same method. Most of those were relaxed by a learned potential and then loosely by DFT, which in a few left the potential's cell as it was.", "In our tests the cohesive energies of 22 transition metals missed by 0.4 eV per atom on average, and a compound carries its elements' errors in proportion.", "The states at the Fermi level are averaged over about 0.1 eV.", "A label such as Zr1 counts that element's sites, in the structure's order.", "Our list of phases has no other structure of this formula, so none was compared."], "caution": "Some of these results are doubtful; see the notes after them.", "values": {"formation_energy_eV_per_atom": -0.792, "energy_above_hull_meV_per_atom": 19, "cohesive_energy_eV_per_atom": 5.48, "band_gap_eV": 0.0, "states_at_fermi_level_per_eV_per_atom": 0.57, "unenhanced_sommerfeld_coefficient_mJ_per_K2_per_mol_of_atoms": 1.34, "density_g_per_cm3": 5.3, "volume_Å3_per_atom": 19.82, "magnetic_order": "ferromagnetic", "kind_of_order_is_decided_in_this_method": false, "net_moment_μB_per_formula_unit": 0.23, "dimensions_of_bonding": 3, "is_polar": false, "nearest_neighbours_Å": {"Zr–S": 2.57, "Zr–Al": 2.89}, "neighbours": {"Zr1": "6 Al at 2.94 Å and 8 Zr (2 at 2.99 and 6 at 3.50 Å)", "Zr2": "2 S at 2.57 Å (71° apart), 5 Al (1 at 2.89, 2 at 2.90 and 2 at 3.23 Å) and 10 Zr (4 at 3.50, 2 at 3.62 and 4 at 3.65 Å)", "Al": "9 Zr at 2.89 to 3.23 Å", "S": "6 Zr at 2.57 Å [SZr₆ octahedron]"}, "shortest_distances_of_other_pairs_Å": {"Al–Al": 3.42}, "lowest_mixture_of_other_formulas": [{"formula": "Zr4Al3", "space_group": "P6/mmm", "share_of_atoms": 0.778, "formation_energy_eV_per_atom": -0.512, "structure_is_from": "the Materials Project"}, {"formula": "ZrS", "space_group": "P-6m2", "share_of_atoms": 0.222, "formation_energy_eV_per_atom": -1.859, "structure_is_by_analogy": true}], "energy_above_that_mixture_meV_per_atom": 19}, "structure": {"cell": {"a": 8.302, "c": 5.976}, "sites": [["Zr", "4d", "1/3", "2/3", 0], ["Zr", "6g", 0.2519, 0, 0.25], ["Al", "6g", 0.6005, 0, 0.25], ["S", "2b", 0, 0, 0]], "relaxed_in": "r²SCAN", "before_relaxation": {"source": "a guess, made by putting other elements into another crystal's structure, and relaxing or resizing it with learned potentials", "space_group": "P6_3/mcm", "cell": {"a": 8.236, "c": 6.15}, "sites": [["Zr", "4d", "1/3", "2/3", 0], ["Zr", "6g", 0.2498, 0, 0.25], ["Al", "6g", 0.5996, 0, 0.25], ["S", "2b", 0, 0, 0]]}}, "notes_on_the_results": {"notes": ["The formation energy is relative to ω-Zr (lower in r²SCAN than its usual form), fcc Al and orthorhombic S₈.", "The relaxed crystal is itself among the listed phases, one built by analogy with a form of Zr₅Sn₃S.", "The magnetic order is undecided, since the lowest states are too close to rank with confidence. DFT often gives a metal weak moments that the real one lacks, so this one's may not be real."]}, "run_times": {"relaxation_and_ground_state": ["The learned potential PET-MAD, first guess at the structure, which DFT may not use (18 atoms): 14 s on 4 vCPUs (Intel Xeon).", "r²SCAN single point, 3 runs (18 atoms): from 13 s (150 k-points, light settings) to 24 s (36 k-points, spin-polarised) on 4 vCPUs (AMD EPYC), summing to 51 s.", "r²SCAN single point, 10 runs: from 7 s (18 atoms, 150 k-points, spin-polarised, light settings) to 44 s (36 atoms, 108 k-points, spin-polarised, light settings) on 16 vCPUs (AMD EPYC), summing to 3.1 min.", "r²SCAN relaxation (18 atoms, 150 k-points, 5 steps): 11 s on 16 vCPUs (AMD EPYC).", "r²SCAN single point with band energies (18 atoms, 324 k-points, bands at 78 k-points, spin-polarised): 33 s on 16 vCPUs (AMD EPYC).", "Together these used 66 vCPU-minutes."]}}